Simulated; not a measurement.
{"formula": "NaPbB5O9", "space_group": "P2_1/c", "property": "point defect", "of": {"defect": "O vacancy", "site": ["O", "4e", 0.4309, 0.6264, 0.7312]}, "method": {"name": "DD-RSH-CAM supercell at one k-point, with the atoms held where r²SCAN left them after a search in PBEsol, and corrected for its size", "program": "VASP 6.6.1, with our DFT code for the band gap and the permittivities, and pydefect 0.10.1 for the correction", "known_error": "Seven anion vacancies' levels were 0.2 eV from measured ones on average."}, "notes": ["In our tests on nine oxides of Zn, Cd or main-group metals, DD-RSH-CAM's gap was always wider than the measured one, by 0.7 eV on average. So this gap may be too wide, and levels may lie nearer one edge or both than is given.", "The remaining notes are on the crystal's structure and ground state.", "The gap in r²SCAN is typically 20 to 30% too narrow, by our tests.", "With spin–orbit coupling a gap in r²SCAN is usually too narrow, so it needn't be nearer the real one than the gap without."], "caution": "Some of these results are doubtful; see the notes after them.", "structure": {"cell": {"a": 6.525, "b": 13.067, "c": 8.594, "beta": 104.74}, "sites": [["Na", "4e", 0.0351, 0.0886, 0.3704], ["Pb", "4e", 0.4107, 0.7112, 0.4442], ["B", "4e", 0.0449, 0.1516, 0.8535], ["B", "4e", 0.0806, 0.2455, 0.1178], ["B", "4e", 0.2934, 0.5516, 0.7538], ["B", "4e", 0.3349, 0.1129, 0.7257], ["B", "4e", 0.4105, 0.562, 0.1314], ["O", "4e", 0.0044, 0.6733, 0.4933], ["O", "4e", 0.0107, 0.7436, 0.7556], ["O", "4e", 0.0828, 0.5636, 0.7211], ["O", "4e", 0.2463, 0.1934, 0.6024], ["O", "4e", 0.267, 0.1287, 0.8706], ["O", "4e", 0.2722, 0.0139, 0.6492], ["O", "4e", 0.3334, 0.6526, 0.0731], ["O", "4e", 0.3715, 0.0426, 0.3181], ["O", "4e", 0.4309, 0.6264, 0.7312]], "relaxed_in": "r²SCAN", "starting_structure": "a measured one from the Crystallography Open Database"}, "values": {"host_band_gap_eV": 7.85, "stable_charges": [2, 0], "further_charges_may_be_stable": true, "transition_levels": [{"charges": "+2/0", "above_valence_band_eV": 4.89, "below_conduction_band_eV": 2.96}]}, "ground_state": {"method": "r²SCAN", "program": "our DFT code", "energy_above_hull_meV_per_atom": 0, "magnetic_order": "none"}, "notes_on_the_results": {"notes": ["Charges from +2 to 0 were calculated, in a supercell of 128 atoms whose images lie 9.4 Å apart. There, at one mean-value k-point, away from Γ, VASP relaxed nine defect structures with PBEsol, and then, with r²SCAN, the best at each charge that the defect held. A relaxation stops, often at its first step in the second functional, once it is predicted to gain under 4 meV more in the first or 8 meV in the second, and that gain is counted. One that runs out of steps may have up to 50 meV left. The size correction (after Kumagai and Oba) uses a static permittivity of 6.2 to 10.6 by axis. Of three sites it is on the one that is lowest at a charge of +2, by 0.58 and 0.68 eV in PBEsol. Its other charges were started only there, and on another site its levels may differ. Of the nine sites that O has, only three were calculated.", "VASP then ran DD-RSH-CAM on three of the defect's structures and on the perfect cell, with the atoms held. Those are the states that were stable in r²SCAN or might become so, and the hybrid hasn't tested any other charge. The valence-band top is the perfect cell's highest level, moved by r²SCAN's step from its k-point to the true top, and the gap of 7.8 eV is DD-RSH-CAM's by our DFT code. These values leave out spin–orbit coupling, which narrows the ground state's gap by 0.43 eV. DD-RSH-CAM's share of exact exchange falls from 100% at short range to 35% at long range, which is the inverse of the crystal's electronic permittivity, and is half way between at 0.4 Å.", "As the Fermi level rises through the gap, the defect's charge goes from +2 to 0. (+2/0) lies 4.89 eV above the valence-band top and 2.96 eV below the conduction-band bottom. It takes more than one electron at once, but there the charge +1 lies 0.04 eV higher, so near that a negative U isn't shown. No negative state was found to be stable in the gap.", "Counting from the valence-band top, the study from r²SCAN's energies, in HSE06's gap of 5.9 eV, has (+2/0) at 3.31 eV. That puts (+2/0) 2.64 eV below HSE06's conduction-band bottom.", "At a charge of +2, its 2 nearest B (at first 1.37 to 1.49 Å away) move about 0.45 Å outwards. At a charge of 0, its 2 nearest B (at first 1.37 to 1.49 Å away) move about 0.25 Å inwards.", "At a charge of +1, DD-RSH-CAM leaves a force of 0.9 eV/Å, net of any in the perfect cell, on an atom of a localised state that misses being stable by 0.04 eV, so that state might gain up to some tenths of an eV by relaxing.", "No run was made at a negative charge, since the search stops where PBEsol shows no level of the defect's own for more electrons, so such a state isn't ruled out.", "The remaining notes are on the crystal's structure and ground state.", "The ground state's band edges weren't searched for again with spin–orbit coupling, so its gap with that may be too wide."]}, "run_times": {"this_property": ["Our DFT code, r²SCAN DFPT permittivity and Born charges with their ground state (64 atoms, 20 k-points, further k-points of its own for the field's response): 32 s on 16 vCPUs (AMD EPYC).", "Our DFT code, RPA@r²SCAN dielectric matrix at one q-point with its ground state (64 atoms, 2 k-points, 2,956 empty bands, 100 eV screening cutoff): 5.5 min on 16 vCPUs (AMD EPYC).", "Our DFT code, DD-RSH-CAM single point (64 atoms, 8 k-points): 2.7 min on 32 vCPUs (AMD EPYC).", "Our DFT code, DD-RSH-CAM's screened stand-in single point with band energies (64 atoms, 8 k-points, bands at 1 k-point): 3.6 min on 32 vCPUs (AMD EPYC).", "Our DFT code, r²SCAN single point (64 atoms, 20 k-points): 11 s on 16 vCPUs (AMD EPYC).", "Our DFT code, HSE06 single point with band energies (64 atoms, 8 k-points, bands at 1 k-point): 4.0 min on 32 vCPUs (AMD EPYC).", "Our DFT code, r²SCAN single point with band energies (64 atoms, 45 k-points, bands at 4 k-points): 17 s on 16 vCPUs (AMD EPYC).", "Our DFT code, r²SCAN DFPT Γ-point phonons, permittivity and Born charges with their ground state (64 atoms, 20 k-points, further k-points of its own for the field's response): 5.8 min on 16 vCPUs (AMD EPYC).", "pydefect, finite-size charge corrections, 10 runs: 2 to 4 s each on 4 vCPUs (AMD EPYC), summing to 31 s.", "Its runs, timed or not, include those on the perfect crystal, and the semilocal search for the defect's structures."]}}